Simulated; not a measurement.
{"formula": "Rb3AcSc2Te6", "space_group": "C2/m", "property": "Bader charges", "method": {"name": "r²SCAN+rVV10, with Bader's analysis of the density", "program": "our DFT code", "known_error": "In our tests on over 100 crystals, our DFT code's and VASP's mean charges of an element differed by 0.01 e in the median, and by about 0.3 e at most, in perchlorates, where our DFT code's match a calculation with all the electrons."}, "notes": ["A Bader charge is not an oxidation state: in a salt it's usually smaller, and in an alloy it also counts how the atoms share the space.", "Our own script averages the atoms' charges, and gives any maximum of the density on a bond between two like atoms of a non-metal or metalloid to those atoms.", "The values leave out spin–orbit coupling.", "The remaining notes are on the crystal's structure and ground state.", "The gap in r²SCAN+rVV10 is typically 20 to 30% too narrow, by our tests.", "With spin–orbit coupling a gap in r²SCAN+rVV10 is usually too narrow, so it needn't be nearer the real one than the gap without."], "values": {"mean_charges_e": {"Rb": 0.77, "Sc": 1.73, "Ac": 1.9, "Te": -1.28}, "mean_basin_volumes_Å3": {"Rb": 30.0, "Sc": 12.4, "Ac": 27.1, "Te": 49.9}}, "structure": {"cell": {"a": 7.779, "b": 13.474, "c": 8.826, "beta": 107.27}, "sites": [["Rb", "2a", 0, 0, 0], ["Rb", "4g", 0, 0.3426, 0], ["Sc", "4h", 0, 0.1678, 0.5], ["Ac", "2d", 0, 0.5, 0.5], ["Te", "4i", 0.2022, 0, 0.696], ["Te", "8j", 0.2488, 0.3183, 0.6997]], "relaxed_in": "r²SCAN+rVV10", "starting_structure": "a calculated one from the Alexandria database"}, "ground_state": {"method": "r²SCAN+rVV10", "program": "our DFT code", "energy_above_hull_meV_per_atom": 29, "magnetic_order": "none"}, "run_times": {"this_property": ["Our DFT code, r²SCAN+rVV10 single point with Bader charges (12 atoms, 100 k-points): 30 s on 16 vCPUs (Intel Xeon)."]}}